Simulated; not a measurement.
{"formula": "C2H8Br3CdN", "space_group": "P2_1/c", "property": "spin–orbit splittings at the band edges", "method": {"name": "r²SCAN with spin–orbit coupling", "program": "dft", "known_error": "In our tests on 11 semiconductors with no atom heavier than tellurium, r²SCAN's split-off energies were typically 5% under the measured ones (in Carrier and Wei, arXiv:cond-mat/0403409), while its gaps are usually too narrow, and its spin splittings have had only one test against measurement (Sakano et al., arXiv:1205.3005)."}, "notes": ["The bands, and so the gap, were made self-consistent with spin–orbit coupling, with no atom moved.", "The crystal has an inversion, which with time reversal keeps every level twofold, so no band's spins are split.", "The remaining notes are on the crystal's structure and ground state.", "The gap in r²SCAN+rVV10 is typically 20 to 30% too narrow, by our tests."], "structure": {"cell": {"a": 8.781, "b": 13.456, "c": 6.969, "beta": 97.89}, "sites": [["N", "4e", 0.2169, 0.0587, 0.1856], ["H", "4e", 0.1164, 0.0752, 0.0975], ["H", "4e", 0.1714, 0.1547, 0.4078], ["H", "4e", 0.1049, 0.0304, 0.4272], ["H", "4e", 0.2382, 0.5156, 0.6679], ["H", "4e", 0.3054, 0.057, 0.4806], ["H", "4e", 0.3198, 0.1962, 0.1414], ["H", "4e", 0.3517, 0.1016, 0.9713], ["H", "4e", 0.4506, 0.0974, 0.2131], ["Cd", "4e", 0.2127, 0.7442, 0.0268], ["C", "4e", 0.1983, 0.0766, 0.3912], ["C", "4e", 0.3442, 0.1178, 0.1226], ["Br", "4e", 0.0092, 0.1679, 0.7749], ["Br", "4e", 0.2104, 0.5919, 0.288], ["Br", "4e", 0.4192, 0.657, 0.8137]], "relaxed_in": "r²SCAN+rVV10", "starting_structure": "a calculated one from the Materials Project"}, "values": {"r²SCAN_gap_without_the_coupling_eV": 4.05, "r²SCAN_gap_with_the_coupling_eV": 3.99, "valence_top_at": "Γ", "conduction_bottom_at": "Γ", "valence_spin_splitting_meV": 0, "valence_spin_splitting_coefficient_α_eV_Å": 0, "conduction_spin_splitting_meV": 0, "conduction_spin_splitting_coefficient_α_eV_Å": 0}, "ground_state": {"method": "r²SCAN+rVV10", "program": "dft", "energy_above_hull_meV_per_atom": 58, "magnetic_order": "none"}, "notes_on_the_results": {"notes": ["Without the coupling, neither edge is a threefold level that lies clear of the other bands, so no split-off energy is given."]}, "run_times": {"this_property": ["r²SCAN single point, 2 runs (60 atoms): 9 s (12 k-points) and 24 s (60 k-points) on 16 vCPUs (AMD EPYC).", "r²SCAN single point with band energies, 2 runs (60 atoms, 12 k-points): 10 s (bands at 7 k-points) and 36 s (bands at 72 k-points) on 16 vCPUs (AMD EPYC).", "r²SCAN+SOC single point with band energies (60 atoms, 12 k-points, with a search for the band edges over many further k-points): 32 s on 16 vCPUs (AMD EPYC).", "Together these used 30 vCPU-minutes."]}}